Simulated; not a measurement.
{"material": "amorphous Ni₅₄Ta₄₀P₆", "nominal_atomic_percent": {"Ni": 54.0, "P": 6.0, "Ta": 40.0}, "how_its_cells_were_made": "The learned potential PET-MAD-S 1.6 cooled 6 melts of about 100 atoms (starting temperature 2400 to 2600 K) at 27 to 28 K/ps, with its pressure corrected to DFT's, to 45% of their starting temperature, and then to 300 K in a few ps. VASP, in r²SCAN at one k-point, without spin, then relaxed each glass's atoms and volume at 0 K. So fast a quench leaves more disorder than a real glass has, and the composition may really crystallise or unmix.", "cell": "Number 3 of 6. One cell's values scatter about the glass's.", "atoms_in_the_cell": {"Ni": 54, "P": 6, "Ta": 40}, "structure": {"method": "A learned potential's quench, relaxed in r²SCAN by VASP.", "cubic_cell_side_angstrom": 11.068, "positions_angstrom": {"Ni": [[1.74, 6.13, 2.35], [9.71, 2.82, 3.48], [7.92, 6.2, 0.83], [5.82, 10.42, 9.3], [7.64, 3.14, 8.0], [7.5, 9.7, 1.83], [9.97, 0.56, 4.12], [4.25, 3.28, 6.5], [9.38, 6.87, 9.99], [2.82, 5.53, 4.93], [6.41, 4.98, 2.41], [7.26, 2.97, 3.93], [4.22, 0.36, 0.04], [0.56, 9.78, 9.0], [6.41, 6.49, 4.26], [1.02, 5.62, 9.18], [0.95, 0.89, 8.1], [9.16, 9.37, 9.11], [0.3, 3.05, 9.45], [3.71, 9.01, 1.94], [7.98, 0.65, 8.59], [0.48, 7.79, 10.43], [3.45, 7.64, 5.97], [10.58, 9.0, 5.3], [9.59, 3.58, 5.83], [0.64, 4.22, 7.05], [4.09, 5.21, 1.46], [10.93, 4.4, 2.13], [5.17, 5.58, 6.18], [5.72, 4.02, 0.22], [10.2, 4.76, 10.83], [7.92, 10.73, 10.74], [2.44, 4.06, 2.99], [1.05, 10.64, 3.92], [8.16, 7.51, 2.79], [5.51, 6.27, 10.66], [9.92, 5.95, 6.21], [7.6, 4.94, 6.07], [2.25, 3.26, 5.35], [3.47, 5.17, 9.83], [1.15, 6.78, 6.44], [3.21, 1.67, 3.91], [3.0, 1.01, 6.41], [7.55, 0.4, 3.75], [0.11, 0.04, 1.51], [4.36, 8.79, 10.51], [7.64, 4.9, 9.93], [9.78, 9.19, 0.45], [8.88, 2.67, 10.04], [4.07, 2.64, 10.01], [9.91, 2.1, 7.79], [0.96, 8.65, 1.9], [10.6, 2.42, 0.73], [2.63, 0.2, 2.01]], "P": [[10.29, 7.06, 4.01], [5.85, 10.04, 0.43], [6.32, 2.65, 1.96], [5.86, 7.67, 6.14], [8.52, 10.16, 5.16], [6.33, 3.22, 6.09]], "Ta": [[1.69, 9.78, 6.55], [2.39, 7.97, 8.69], [1.64, 4.25, 0.33], [9.67, 4.7, 8.38], [8.35, 7.7, 5.47], [5.87, 7.59, 1.64], [1.94, 9.76, 0.03], [10.22, 0.53, 10.04], [2.96, 5.44, 7.42], [10.55, 7.75, 7.91], [10.38, 6.72, 1.41], [5.34, 0.36, 2.44], [7.54, 6.58, 7.98], [5.51, 1.38, 7.83], [10.02, 10.64, 7.1], [9.77, 9.42, 2.93], [0.42, 1.78, 5.75], [7.22, 9.6, 7.37], [8.45, 3.82, 1.23], [5.0, 7.35, 8.47], [8.71, 0.99, 1.65], [3.15, 10.93, 8.89], [2.45, 2.82, 8.21], [5.5, 4.29, 8.64], [4.08, 6.87, 3.45], [6.53, 1.79, 10.52], [2.83, 7.03, 0.36], [4.54, 9.8, 6.81], [8.19, 1.5, 6.01], [7.3, 8.24, 10.36], [4.75, 3.9, 4.02], [3.8, 2.53, 1.46], [0.44, 4.83, 4.51], [8.64, 5.17, 3.77], [6.28, 9.27, 4.17], [0.97, 2.07, 2.73], [1.53, 7.9, 4.2], [3.42, 10.08, 4.17], [5.34, 0.99, 5.16], [1.77, 1.47, 10.85]]}}, "density": {"method": "The volume that VASP's r²SCAN gave after the learned potential's quench.", "known_error": "Against 31 measured amorphous metals it was 3% high on average, and its root-mean-square error in a change was 9%.", "g_per_cm3": 13.0}, "resistivity": {"method": "Calculated by the Kubo–Greenwood formula, in r²SCAN without spin, by our plane-wave PAW DFT code, at 500 eV on a shifted 3×3×3 mesh. The formula's delta function is broadened to a half-width of 0.1 eV at 1/e of its height. The conductivity is averaged over the axes. The structure is VASP's relaxed one, with no thermal motion, so the temperature enters only by the Fermi function. Spin–orbit coupling, localisation beyond the cell, and a real sample's impurities, voids and surfaces are left out.", "known_error": "It narrowly missed our bar on 93 measured amorphous metals with under 40% of Mn, Fe and Co. It was about 10% low on average, and the root-mean-square error of the logarithm was 26% (32% among films), against 53% for one constant. By a split made afterwards, the 71 that are based on transition metals give 21% against 28%, with 83% of clearly different pairs in the right order, where our bar is 85%. All ten that measure over 300 µΩ cm came out at 0.4 to 0.7 of that. Only one of the 93 held nitrogen, and none was a boride or phosphide of an early transition metal.", "cautions": ["Some of these results are doubtful; see the notes after them."], "at_300_k_microohm_cm": 185.0, "at_other_broadenings_microohm_cm": {"0.05 eV": 192.0, "0.2 eV": 180.0, "0.4 eV": 166.0}, "notes_on_the_results": {"cautions": ["In this cell, the program found no broadening at which the conductivity is level at 300 K.", "Among the checked alloys that were calculated at 100 to 200 µΩ cm, one constant did as well as this method (22%), so a small difference from another such alloy may not be real."]}}, "density_of_states": {"method": "Our sums over the same levels, in r²SCAN without spin, by our plane-wave PAW DFT code, each broadened by exp(−x²/s²) with s = 0.15 eV, and counting both spins.", "known_error": "It wasn't checked against measurements. A measured Sommerfeld coefficient is larger than the bare one, by the electrons' coupling to vibrations and spins.", "at_the_fermi_level_per_ev_and_atom": 0.72}, "run_times": ["r²SCAN ground state and Kubo–Greenwood sums in our DFT code (100 atoms): 326 s on 16 vCPUs (AMD EPYC)."]}